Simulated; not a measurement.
{"material": "amorphous Si₅₈Mg₄₂ oxynitride with 41% N", "family": "silicate glasses and oxynitrides", "design": {"base": "Si", "second": "Mg", "second_percent": 42, "third": null, "third_percent": 0, "fourth": null, "fourth_percent": 0, "nitrogen": 41}, "nominal_atomic_percent": {"Mg": 18.17, "N": 23.26, "O": 33.47, "Si": 25.1}, "method": "One cell of this glass, which learned potentials quenched from the melt and DFT then relaxed. One cell's values scatter about the glass's. Springs kept the hot anions from pairing. So fast a quench leaves more disorder than a real glass has, and the composition may really crystallise or unmix. VASP then calculated the cells in r²SCAN+rVV10 at one k-point, without spin. A cell counts as relaxed if no force is over 0.15 eV/Å. A learned potential proposes how the ions follow a strain or a field, and directions in which it slides are pinned. That can leave one cell's modulus a fifth too high. The moduli are Voigt's averages, an upper bound. Neighbours are counted within 1.32 times the cation's usual distance to its three nearest anions, and their means are over the cations. The mean bond length averages each kind of bond's median. The formation energy is from the elements' crystals and molecules, whose runs had their own cutoff and k-meshes, with no correction. The electrons' responses are plain r²SCAN's. The spectrum is of independent electrons on a finer mesh, with the empty bands raised by HSE06's shift. Tauc's line is fitted where α is 30,000 to 200,000 per cm, and no gap is given where it ends well below the cells' lowest transitions. The index is at 633 nm, from ε∞ in a finite field, with that spectrum's dispersion.", "check_against_measurements": {"summary": "Against measurements on dense films and bulk glasses of oxides and oxynitrides, this method's mean error, and its root-mean-square error in a change, were: density 1% low and 5% (45 cases); Young's modulus 18% low and 21% (29 cases); index 1% high and 3% (34 cases); dielectric constant κ 3% low and 37% (76 cases); Tauc gap 13% low and 23% (31 cases, and 1 with no value). Over amorphous materials of all sorts, they were 1% high and 2% for 50 bond lengths, and 1% high and 13% for 53 coordination numbers. No formation energy or thermal conductivity was compared.", "properties": {"density": {"bar": "met", "least_change_taken_as_resolved": "12%"}, "Young's modulus": {"bar": "missed, with an error in a change of 21% (23% among films), against a bar of 11% and 64% for predicting no change", "least_change_taken_as_resolved": "26%"}, "refractive index": {"bar": "missed, with an error in a change of 4.1% among films, against a bar of 3.5% and 19% for predicting no change", "least_change_taken_as_resolved": "7%"}, "dielectric constant κ": {"bar": "missed, with an error in a change of 37% (45% among films), against a bar of 15% and 90% for predicting no change", "least_change_taken_as_resolved": "45%"}, "Tauc gap": {"bar": "missed, with an error in a change of 23%, against a bar of 9% and 39% for predicting no change", "least_change_taken_as_resolved": "26%"}, "mean bond length": {"bar": "missed, with an error in a change of 2.7% among films, against a bar of 2% and 22% for predicting no change", "least_change_taken_as_resolved": "4%"}, "mean coordination number": {"bar": "missed, with an error in a change of 13% (15% among films), against a bar of 10% and 69% for predicting no change", "least_change_taken_as_resolved": "17%"}}}, "atoms_in_the_cell": {"Mg": 19, "N": 24, "O": 35, "Si": 26}, "density_g_per_cm3": 2.9, "youngs_modulus_gpa": 149.217, "mean_coordination": 4.333, "mean_bond_length_angstrom": 1.872, "formation_energy_ev_per_atom": -2.181, "static_dielectric_constant": 9.418, "refractive_index": 1.782, "tauc_gap_ev": 4.438, "bulk_modulus_gpa": 110.728, "shear_modulus_gpa": 58.498, "electronic_dielectric_constant": 3.104, "hse06_gap_between_levels_at_gamma_ev": 4.007, "failures": [], "structure_from_the_learned_potential": {"cubic_cell_side_angstrom": 10.631, "positions_angstrom": {"Mg": [[9.561, 1.113, 0.552], [7.971, 9.521, 5.996], [1.012, 2.426, 7.133], [5.897, 10.069, 4.251], [0.701, 9.838, 8.726], [9.433, 8.68, 3.526], [0.363, 5.354, 4.286], [8.415, 7.394, 8.64], [7.638, 5.973, 3.755], [6.816, 2.459, 10.038], [9.532, 3.852, 9.691], [2.534, 5.697, 6.182], [1.014, 9.983, 1.402], [7.726, 5.749, 0.558], [2.658, 8.299, 2.845], [0.547, 6.915, 9.448], [0.786, 1.747, 3.813], [3.32, 8.591, 7.39], [3.674, 1.218, 9.902]], "N": [[7.35, 9.078, 9.976], [6.256, 8.584, 5.653], [1.52, 9.186, 6.473], [5.039, 0.53, 2.72], [6.0, 1.058, 5.579], [9.727, 3.211, 7.599], [4.442, 3.648, 5.718], [10.405, 3.545, 3.298], [8.091, 5.668, 7.62], [6.584, 6.561, 9.655], [4.776, 8.884, 9.542], [0.24, 2.728, 0.683], [8.673, 1.845, 4.567], [9.524, 7.212, 0.193], [2.476, 1.036, 1.422], [7.469, 3.972, 3.492], [2.603, 10.157, 3.854], [2.508, 4.095, 7.644], [10.205, 9.937, 10.547], [0.778, 5.564, 1.635], [5.394, 4.66, 7.764], [5.694, 0.854, 10.543], [7.287, 3.407, 6.336], [6.274, 5.696, 2.036]], "O": [[0.552, 4.937, 9.305], [2.609, 10.358, 9.339], [0.12, 0.939, 8.136], [6.136, 5.836, 5.236], [1.412, 1.227, 5.647], [8.445, 8.926, 1.875], [5.959, 0.037, 8.014], [10.266, 7.969, 7.966], [2.841, 5.355, 10.276], [2.441, 2.805, 9.907], [10.149, 0.477, 2.76], [9.039, 4.452, 0.971], [2.602, 3.753, 1.655], [5.459, 7.984, 1.229], [4.711, 7.474, 3.695], [7.712, 1.054, 1.923], [8.311, 0.854, 6.985], [3.933, 7.086, 6.225], [2.705, 8.872, 0.955], [3.709, 10.49, 6.451], [8.578, 1.748, 9.553], [3.422, 6.368, 1.969], [0.579, 8.191, 2.414], [9.318, 4.626, 5.299], [2.307, 4.658, 4.506], [0.81, 6.602, 5.844], [7.391, 4.172, 9.675], [7.956, 10.076, 4.08], [6.045, 2.884, 1.356], [2.953, 2.161, 3.792], [4.369, 1.996, 7.883], [4.676, 4.034, 3.22], [9.402, 6.579, 3.088], [9.611, 8.543, 5.495], [2.256, 7.903, 9.099]], "Si": [[5.032, 6.78, 2.222], [8.906, 3.471, 4.08], [2.044, 4.336, 9.252], [10.411, 4.031, 1.681], [6.754, 5.254, 8.633], [10.331, 6.934, 1.736], [2.426, 5.31, 1.239], [6.034, 1.199, 1.583], [7.469, 1.787, 5.823], [5.282, 7.334, 5.327], [2.215, 10.419, 5.532], [6.036, 10.155, 9.541], [1.887, 2.488, 0.859], [5.027, 0.751, 6.88], [3.534, 3.618, 4.262], [0.253, 8.056, 6.388], [8.935, 8.917, 0.358], [8.617, 0.684, 3.3], [9.306, 1.624, 8.08], [5.989, 7.926, 10.308], [3.368, 0.769, 2.897], [3.102, 8.958, 10.041], [8.697, 4.315, 6.827], [5.931, 4.426, 6.089], [4.098, 3.576, 7.391], [6.144, 4.069, 2.534]]}}, "structure_relaxed_by_dft": {"cubic_cell_side_angstrom": 10.613, "positions_angstrom": {"Mg": [[9.556, 1.102, 0.55], [7.96, 9.506, 5.991], [1.026, 2.425, 7.138], [5.891, 10.051, 4.249], [0.698, 9.819, 8.701], [9.415, 8.665, 3.521], [0.356, 5.362, 4.282], [8.392, 7.383, 8.643], [7.626, 5.966, 3.77], [6.814, 2.465, 10.037], [9.518, 3.841, 9.682], [2.52, 5.69, 6.17], [1.014, 9.966, 1.4], [7.715, 5.731, 0.554], [2.642, 8.276, 2.844], [0.532, 6.914, 9.431], [0.786, 1.746, 3.822], [3.313, 8.575, 7.375], [3.666, 1.218, 9.867]], "N": [[7.343, 9.063, 9.949], [6.252, 8.567, 5.643], [1.514, 9.173, 6.473], [5.034, 0.525, 2.72], [5.993, 1.054, 5.565], [9.717, 3.21, 7.591], [4.427, 3.638, 5.704], [10.399, 3.543, 3.293], [8.069, 5.666, 7.604], [6.555, 6.544, 9.653], [4.768, 8.873, 9.525], [0.24, 2.724, 0.667], [8.672, 1.84, 4.558], [9.49, 7.192, 0.188], [2.479, 1.026, 1.405], [7.453, 3.965, 3.505], [2.581, 10.136, 3.841], [2.493, 4.093, 7.625], [10.198, 9.909, 10.52], [0.778, 5.56, 1.623], [5.382, 4.646, 7.753], [5.687, 0.855, 10.525], [7.281, 3.396, 6.332], [6.267, 5.689, 2.032]], "O": [[0.553, 4.94, 9.302], [2.605, 10.336, 9.308], [0.133, 0.943, 8.134], [6.122, 5.821, 5.231], [1.417, 1.234, 5.646], [8.432, 8.917, 1.872], [5.944, 0.042, 7.997], [10.239, 7.961, 7.953], [2.862, 5.341, 10.26], [2.44, 2.803, 9.881], [10.146, 0.483, 2.745], [9.022, 4.44, 0.976], [2.594, 3.743, 1.652], [5.458, 7.982, 1.235], [4.695, 7.458, 3.699], [7.707, 1.059, 1.914], [8.308, 0.844, 6.972], [3.917, 7.067, 6.216], [2.697, 8.855, 0.957], [3.699, 10.466, 6.438], [8.566, 1.741, 9.541], [3.413, 6.366, 1.971], [0.576, 8.175, 2.414], [9.308, 4.628, 5.291], [2.292, 4.653, 4.495], [0.806, 6.593, 5.835], [7.396, 4.171, 9.658], [7.943, 10.061, 4.076], [6.031, 2.885, 1.354], [2.941, 2.155, 3.776], [4.339, 1.985, 7.864], [4.662, 4.045, 3.207], [9.389, 6.562, 3.093], [9.596, 8.532, 5.475], [2.249, 7.873, 9.085]], "Si": [[5.027, 6.773, 2.222], [8.898, 3.467, 4.072], [2.046, 4.337, 9.235], [10.401, 4.021, 1.674], [6.737, 5.25, 8.622], [10.306, 6.922, 1.729], [2.424, 5.303, 1.237], [6.026, 1.193, 1.582], [7.462, 1.782, 5.808], [5.271, 7.318, 5.328], [2.204, 10.398, 5.522], [6.03, 10.141, 9.521], [1.885, 2.477, 0.85], [5.014, 0.75, 6.86], [3.522, 3.612, 4.248], [0.248, 8.048, 6.378], [8.923, 8.904, 0.351], [8.609, 0.681, 3.289], [9.298, 1.622, 8.069], [5.978, 7.917, 10.293], [3.36, 0.758, 2.884], [3.093, 8.939, 10.023], [8.685, 4.314, 6.818], [5.922, 4.407, 6.082], [4.084, 3.571, 7.375], [6.137, 4.065, 2.539]]}}, "run_times": ["melt and quench on the learned potential PET-MAD-S 1.6 (with VASP's single points, to correct its pressure), 6 runs (101 to 104 atoms): 4,515 to 10,788 s each on 4 vCPUs (AMD EPYC, Intel Xeon).", "r²SCAN+rVV10 relaxation in VASP, 6 runs (101 to 104 atoms): 200 to 408 s each on 16 vCPUs (AMD EPYC).", "r²SCAN response to a field in VASP, 4 runs (102 to 104 atoms): 570 to 1,303 s each on 16 vCPUs (AMD EPYC).", "r²SCAN+rVV10 force constants in VASP, 4 runs (102 to 104 atoms): 397 to 778 s each on 16 vCPUs (AMD EPYC, Intel Xeon).", "r²SCAN+rVV10 elastic constants in VASP, 6 runs (101 to 104 atoms): 472 to 1,268 s each on 16 vCPUs (AMD EPYC, Intel Xeon).", "HSE06 levels in VASP, 4 runs (102 to 104 atoms): 96 to 156 s each on 16 vCPUs (AMD EPYC).", "r²SCAN optical spectrum in VASP, 4 runs (102 to 104 atoms): 348 to 773 s each on 16 vCPUs (AMD EPYC)."]}